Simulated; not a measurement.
{"formula": "Li2Fe2SiO6", "space_group": "C222", "property": "magnetic ground state among collinear orders", "method": {"name": "r²SCAN+U (U = 2.5 eV on Fe)", "program": "dft", "known_error": "On oxides and halides with a U in our tests, it told rightly whether a magnet has a net moment or is an antiferromagnet in 158 of 184, missed measured ordered moments by 0.3 μB on average, and gave an order to 10 of 11 that really have none. Its competing phases and elements may have used any of our builds. Put on one zero, their energies agreed within 0.13 meV per atom in nine of ten, but about one magnetic run in fifty ended in another state."}, "notes": ["The moments are spins alone, and a site's is that within a sphere whose radius is about 0.4 of its atom's shortest bond.", "A label such as O2 counts that element's sites, in the structure's order.", "In our tests on oxides, the gap in r²SCAN with a U missed measured ones by 0.5 eV on average, and was about as often too wide as too narrow."], "caution": "Some of these results are doubtful; see the notes after them.", "structure": {"cell": {"a": 5.276, "b": 9.555, "c": 6.008}, "sites": [["Li", "4i", 0, 0, 0.2828], ["Fe", "4k", 0.25, 0.25, 0.331], ["Si", "2b", 0, 0.5, 0], ["O", "4h", 0, 0.1651, 0.5], ["O", "8l", 0.1901, 0.4087, 0.155]], "relaxed_in": "r²SCAN+U (U = 2.5 eV on Fe)", "starting_structure": "a calculated one from the Alexandria database"}, "values": {"magnetic_order": "antiferromagnetic", "kind_of_order_is_decided_in_this_method": true, "net_moment_μB_per_formula_unit": 0.0, "site_moments_μB": {"Fe": [3.75, -3.75], "O2": [0.11, -0.11]}, "list_of_orders": [{"order": "the ground state's order (spins opposed in all of the Fe–Fe pairs at 3.35 Å, none at 4.76 Å and none at 5.22 Å)", "energy_meV_per_magnetic_atom": -153}, {"order": "spins opposed in all of the Fe–Fe pairs at 3.35 Å, all at 4.76 Å and all at 5.22 Å", "energy_meV_per_magnetic_atom": -151}, {"order": "spins opposed in all of the Fe–Fe pairs at 3.35 Å, all at 4.76 Å and none at 5.22 Å", "energy_meV_per_magnetic_atom": -146}, {"order": "spins opposed in all of the Fe–Fe pairs at 3.35 Å, none at 4.76 Å and all at 5.22 Å", "energy_meV_per_magnetic_atom": -143}, {"order": "parallel spins", "energy_meV_per_magnetic_atom": 0}]}, "ground_state": {"method": "r²SCAN+U", "program": "dft", "energy_above_hull_meV_per_atom": 96}, "notes_on_the_results": {"notes": ["By their coarse meshes of k-points, the list's energies can be several meV off.", "Spins are opposed in all of the Fe–Fe pairs at 3.33 Å and in none at 4.77 Å.", "This is the lowest state found from ten collinear starts. The list's distances and energies, per Fe, are from rougher runs with fewer k-points, on the structure relaxed from parallel spins. With the two compared states relaxed and with the full k-points, this state lies 163 meV per Fe below parallel spins. The list leaves out further states, from −78 up."]}}